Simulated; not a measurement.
{"formula": "Bi5Ir2O12", "space_group": "C2/m", "property": "vacancy", "of": {"defect": "Bi vacancy", "charge": 0}, "method": {"name": "r²SCAN supercell, relaxed in a fixed cell", "program": "dft", "known_error": "In 25 pure metals the vacancy's energy was 0.3 eV from the measured one on average and up to 1.1 eV off; no alloy or metallic compound was checked, and of magnetic compounds only two oxides, whose O vacancies were 0.3 and 0.9 eV too high."}, "notes": ["Those differ slightly, which adds to the error of any difference between the runs, and can by itself fail a check.", "An element's sites are numbered in the order in which the structure lists them.", "The values leave out spin–orbit coupling.", "The remaining notes are on the crystal's structure and ground state.", "Without a U, r²SCAN can turn an insulating oxide or halide with moments into a metal.", "r²SCAN can give a metal moments that are too large, or that the real one lacks, and can choose the wrong order."], "caution": "The crystal's structure or ground state is in some doubt; see the notes after the results.", "structure": {"cell": {"a": 12.684, "b": 6.152, "c": 7.361, "beta": 106.81}, "sites": [["Bi", "2a", 0, 0, 0], ["Bi", "4i", 0.3014, 0, 0.1448], ["Bi", "4i", 0.3042, 0, 0.6654], ["Ir", "4h", 0, 0.2477, 0.5], ["O", "4i", 0.0021, 0, 0.3296], ["O", "4i", 0.4967, 0, 0.675], ["O", "8j", 0.1533, 0.2459, 0.0842], ["O", "8j", 0.1617, 0.2646, 0.5853]], "relaxed_in": "r²SCAN", "starting_structure": "a calculated one from the Alexandria database"}, "values": {"formation_energy_with_its_atom_put_in_its_element_eV": null, "element_as": null, "change_of_net_moment_muB": null}, "ground_state": {"method": "r²SCAN", "program": "dft", "energy_above_hull_meV_per_atom": 47, "magnetic_order": "antiferromagnetic"}, "notes_on_the_results": {"notes": ["Its energy isn't settled. It changes the moments of atoms over 5.0 Å away by up to 0.7 μB, so the supercell has left the crystal's magnetic state. In a supercell of 76 atoms that repeats every 8.8 Å, the calculation gave 2.79 eV for the vacancy on Bi2, against rhombohedral Bi (space group R-3m). The vacancy is set against the supercell relaxed without it, which lies 0.04 eV under the undistorted crystal. The cell's net moment changed by 0.11 μB. A lone vacancy's energy in this crystal may be very different, so nothing here counts as a value. A learned potential (PET-OMat) gave DFT its first guess.", "The remaining notes are on the crystal's structure and ground state.", "Spin–orbit coupling takes the ground state's density of states at the Fermi level from 0.24 to 0.31 per eV per atom.", "The moments vanish in a run with spin–orbit coupling, so the magnetic order that is given may exist only without it."]}, "run_times": {"this_property": ["The learned potential PET-OMat, relaxations of a supercell with a vacancy (75 atoms, 3 defect positions): 3.0 min on 16 vCPUs (AMD EPYC).", "r²SCAN relaxation in a fixed cell, 2 runs (75 atoms, 18 k-points, spin-polarised): 4.2 min (7 steps) and 6.9 min (11 steps) on 16 vCPUs (AMD EPYC).", "r²SCAN relaxation in a fixed cell, with its SCF unconverged, 4 runs (75 atoms, 18 k-points, spin-polarised): from 21 min to 34 min (2 steps) on 16 vCPUs (AMD EPYC), summing to 1.8 h.", "r²SCAN relaxation in a fixed cell, 4 runs (75 atoms, 18 k-points, spin-polarised): from 71 min (9 steps) to 2.4 h (14 steps) on 32 vCPUs (AMD EPYC), summing to 7.3 h.", "r²SCAN single point (38 atoms, 256 k-points, spin-polarised): 7 s on one H100 GPU.", "r²SCAN single point (38 atoms, 36 k-points, spin-polarised): 69 s on 4 vCPUs (Intel Xeon 6975P-C).", "r²SCAN single point, 2 runs (75 atoms, 18 k-points, spin-polarised): 82 to 95 s each on 16 vCPUs (AMD EPYC).", "r²SCAN single point, with its SCF unconverged, 2 runs (75 atoms, 18 k-points, spin-polarised): 27 min each on 16 vCPUs (AMD EPYC).", "r²SCAN single point, 2 runs (75 atoms, 18 k-points, spin-polarised): 23 to 26 min each on 32 vCPUs (AMD EPYC).", "r²SCAN single point, 3 runs (128 k-points, spin-polarised): from 8.4 min (75 atoms) to 14 min (76 atoms) on 16 vCPUs (AMD EPYC), summing to 33 min.", "r²SCAN relaxation in a fixed cell (76 atoms, 18 k-points, spin-polarised, 7 steps): 4.2 min on 16 vCPUs (AMD EPYC).", "Together these used 319 vCPU-hours and 7 s of an H100.", "Its runs, timed or not, include those on the perfect crystal, but not any shared ones behind its element's energy."]}}